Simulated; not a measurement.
{"formula": "NbV3(PO4)6", "space_group": "P1", "property": "electronic permittivity and Born charges", "method": {"name": "HSE06 perturbation theory, with the ions held, on the structure from r²SCAN+U (U = 1 eV on V), in its magnetic order", "program": "dft", "known_error": "In our tests of HSE06 on 15 magnetic insulators, beside four in which it gave no value or didn't finish, the electronic permittivity was typically 6% from the measured one, and no crystal's mean error was much over 10%, except in two compounds of Eu, whose values were 20 and 51% too high."}, "notes": ["The indices and the reflectance, at normal incidence, hold well below the gap and above the vibrations, and the polarisability is by Clausius and Mossotti's relation. A single permittivity is a mean over directions, and the single index and the reflectance follow from the mean electronic permittivity. The principal indices are listed lowest first, and the birefringence is their spread.", "Tensors have x along a and y in the plane of a and b, and a Born tensor is that of the atom at its site's listed position, with a row for each direction of the field. An element's sites are numbered in the structure's order.", "The structure's stability wasn't tested in HSE06.", "The remaining notes are on the crystal's structure and ground state.", "r²SCAN+U can choose the wrong magnetic order, or give one to a crystal that really has none.", "A U can give moments to a compound with one d electron that really has none, as it does the metal SrVO₃, and VO₂, whose ions really pair.", "With a U, an order of the d orbitals can distort a crystal far more than it really does."], "caution": "Some of these results are doubtful; see the notes after them.", "structure": {"cell": {"a": 8.431, "b": 8.467, "c": 8.698, "alpha": 118.77, "beta": 90.26, "gamma": 119.86}, "sites": [["Nb", "1a", 0, 0, 0], ["V", "1a", 0.2871, 0.5741, 0.8497], ["V", "1a", 0.5023, 0.0022, 0.504], ["V", "1a", 0.7819, 0.5666, 0.3439], ["P", "1a", 0.1068, 0.7711, 0.1716], ["P", "1a", 0.1768, 0.781, 0.6687], ["P", "1a", 0.4021, 0.5152, 0.1784], ["P", "1a", 0.6079, 0.4958, 0.6716], ["P", "1a", 0.6605, 0.0643, 0.1696], ["P", "1a", 0.8912, 0.0624, 0.6614], ["O", "1a", 0.0106, 0.6659, 0.4996], ["O", "1a", 0.08, 0.2655, 0.7061], ["O", "1a", 0.1037, 0.9426, 0.1526], ["O", "1a", 0.1394, 0.6296, 0.0002], ["O", "1a", 0.1577, 0.9382, 0.8425], ["O", "1a", 0.1769, 0.6101, 0.6837], ["O", "1a", 0.2063, 0.3116, 0.1403], ["O", "1a", 0.2712, 0.8998, 0.3478], ["O", "1a", 0.3688, 0.9276, 0.6501], ["O", "1a", 0.4001, 0.5419, 0.0197], ["O", "1a", 0.4396, 0.7124, 0.3612], ["O", "1a", 0.4425, 0.5223, 0.7123], ["O", "1a", 0.4846, 0.8854, 0.9974], ["O", "1a", 0.5521, 0.2769, 0.6412], ["O", "1a", 0.5562, 0.474, 0.198], ["O", "1a", 0.6251, 0.0598, 0.341], ["O", "1a", 0.6387, 0.4961, 0.5018], ["O", "1a", 0.7254, 0.0932, 0.6458], ["O", "1a", 0.7275, 0.2827, 0.2019], ["O", "1a", 0.7914, 0.6783, 0.8405], ["O", "1a", 0.8294, 0.0369, 0.1398], ["O", "1a", 0.8486, 0.8641, 0.4802], ["O", "1a", 0.8898, 0.0292, 0.8216], ["O", "1a", 0.9148, 0.6223, 0.1797]], "relaxed_in": "r²SCAN+U (U = 1 eV on V)", "starting_structure": "a calculated one from the Materials Project"}, "values": {"electronic_permittivity": 3.78, "refractive_index": 1.94, "principal_refractive_indices": [1.903, 1.95, 1.98], "birefringence": 0.077, "reflectance_below_the_gap": 0.103, "electronic_polarisability_Å3_per_formula_unit": 51.3, "electronic_permittivity_tensor": [[3.92, 0.01, -0.01], [0.01, 3.8, -0.02], [-0.01, -0.02, 3.62]], "born_charges_e": [{"site": "Nb", "mean": 7.47, "tensor": [[7.63, 0.49, 0.32], [-0.36, 7.47, -0.19], [-0.29, 0.09, 7.31]]}, {"site": "V1", "mean": 5.97, "tensor": [[6.33, 0.82, -0.48], [-0.62, 5.44, -0.03], [-0.64, -0.07, 6.15]]}, {"site": "V2", "mean": 7.3, "tensor": [[7.39, 0.19, -0.21], [-0.24, 7.39, -0.23], [0.07, 0.19, 7.13]]}, {"site": "V3", "mean": 6.06, "tensor": [[6.73, 0.03, 0.56], [-0.09, 5.92, -0.09], [0.39, 0.1, 5.53]]}, {"site": "P1", "mean": 5.25, "tensor": [[5.94, -0.39, 0.48], [0.24, 4.67, -0.36], [-0.01, -1.58, 5.16]]}, {"site": "P2", "mean": 5.27, "tensor": [[5.91, 0.13, 0.03], [1.11, 5.19, -0.38], [-0.41, -1.98, 4.72]]}, {"site": "P3", "mean": 5.18, "tensor": [[5.27, -0.83, 0.03], [-0.17, 5.49, 1.2], [1.42, 0.66, 4.79]]}, {"site": "P4", "mean": 5.26, "tensor": [[5.4, -0.59, -0.75], [0.31, 5.75, 0.7], [-1.53, 1.5, 4.61]]}, {"site": "P5", "mean": 5.21, "tensor": [[4.99, 0.03, -0.91], [0.94, 5.53, -0.34], [-1.31, 0.46, 5.11]]}, {"site": "P6", "mean": 5.07, "tensor": [[5.65, -0.85, 0.61], [-0.08, 5.0, 0.32], [1.99, 0, 4.55]]}, {"site": "O1", "mean": -2.45, "tensor": [[-3.42, -0.07, -2.02], [-0.51, -1.18, -0.26], [-1.64, 0.2, -2.75]]}, {"site": "O2", "mean": -2.33, "tensor": [[-1.7, -1.08, -0.55], [-1.01, -3.55, -1.19], [-0.76, -1.51, -1.74]]}, {"site": "O3", "mean": -2.58, "tensor": [[-2.71, 1.9, -1.04], [1.58, -3.1, 1.1], [-1.07, 1.52, -1.94]]}, {"site": "O4", "mean": -2.38, "tensor": [[-3.04, -0.12, 1.7], [-0.08, -1.14, 0.12], [1.74, 0.26, -2.97]]}, {"site": "O5", "mean": -2.44, "tensor": [[-3.19, -0.05, 1.78], [-0.33, -1.21, 0.27], [1.82, 0.2, -2.93]]}, {"site": "O6", "mean": -2.3, "tensor": [[-2.22, 1.37, -0.65], [1.17, -2.95, 0.95], [-0.87, 1.58, -1.74]]}, {"site": "O7", "mean": -2.62, "tensor": [[-1.62, -1.12, -0.54], [-1.15, -4.31, -1.52], [-0.83, -1.93, -1.93]]}, {"site": "O8", "mean": -2.44, "tensor": [[-3.26, -0.06, -2.13], [-0.12, -1.01, -0.03], [-1.84, 0.06, -3.05]]}, {"site": "O9", "mean": -2.65, "tensor": [[-2.58, -2.02, 1.03], [-1.88, -3.5, 1.28], [1.12, 1.72, -1.86]]}, {"site": "O10", "mean": -2.1, "tensor": [[-1.56, 0.73, -0.74], [0.58, -2.2, 1.05], [-0.76, 1.18, -2.54]]}, {"site": "O11", "mean": -2.36, "tensor": [[-1.65, 1.09, 1.16], [0.99, -2.7, -1.9], [0.67, -1.4, -2.72]]}, {"site": "O12", "mean": -2.68, "tensor": [[-4.8, -0.37, 1.64], [-0.2, -1.22, 0.05], [2.09, 0.04, -2.02]]}, {"site": "O13", "mean": -2.11, "tensor": [[-1.46, -0.5, -0.52], [-0.64, -2.22, -1.27], [-0.57, -1.15, -2.67]]}, {"site": "O14", "mean": -2.67, "tensor": [[-1.75, 1.55, 0.78], [1.41, -4.34, -1.53], [1.05, -2.04, -1.91]]}, {"site": "O15", "mean": -2.58, "tensor": [[-4.57, 0.52, -1.41], [0.74, -1.38, 0.17], [-1.7, 0.07, -1.79]]}, {"site": "O16", "mean": -2.41, "tensor": [[-1.5, -0.96, 1.18], [-0.96, -2.71, 1.94], [0.96, 1.58, -3.02]]}, {"site": "O17", "mean": -2.12, "tensor": [[-1.53, -0.57, 0.76], [-0.69, -2.46, 1.39], [0.76, 0.97, -2.37]]}, {"site": "O18", "mean": -2.56, "tensor": [[-4.8, 0.4, -1.59], [0.58, -1.06, 0.18], [-2.15, 0.11, -1.84]]}, {"site": "O19", "mean": -2.42, "tensor": [[-1.53, 1.01, 0.48], [0.88, -4.01, -1.1], [0.7, -1.47, -1.71]]}, {"site": "O20", "mean": -2.38, "tensor": [[-1.64, -0.62, -0.72], [-0.84, -2.8, -1.76], [-0.57, -1.5, -2.7]]}, {"site": "O21", "mean": -2.62, "tensor": [[-4.64, -0.56, 1.51], [-0.74, -1.3, 0.28], [2.05, 0.24, -1.94]]}, {"site": "O22", "mean": -2.11, "tensor": [[-1.8, 0.97, 0.87], [0.74, -2.24, -1.37], [0.36, -0.97, -2.3]]}, {"site": "O23", "mean": -2.43, "tensor": [[-1.83, 1.07, -1.3], [0.78, -2.51, 1.57], [-1.06, 1.51, -2.94]]}, {"site": "O24", "mean": -2.31, "tensor": [[-2.47, -1.54, 0.65], [-1.35, -2.76, 0.99], [0.81, 1.33, -1.69]]}]}, "ground_state": {"method": "r²SCAN+U", "program": "dft", "energy_above_hull_meV_per_atom": 14, "magnetic_order": "ferromagnetic", "kind_of_order_is_decided_in_this_method": false}, "notes_on_the_results": {"notes": ["Where the gap without exact exchange is narrow or closed, as it is here, HSE06's electronic permittivity can be far off.", "The remaining notes are on the crystal's structure and ground state.", "The crystal's relaxation began in space group R3 with 34 atoms in the primitive cell, and didn't keep that symmetry.", "The magnetic order is undecided, since the lowest states are too close to rank with confidence.", "The gap depends on the order: in r²SCAN+U and on the same k-points, another state, with opposed spins and no net moment, has a gap that is 0.06 eV wider."]}, "run_times": {"this_property": ["HSE06 single point (34 atoms, 3×3×3 k-mesh, spin-polarised): 31 min on 16 vCPUs (Intel Xeon).", "HSE06 DFPT permittivity and Born charges with their ground state (34 atoms, 3×3×3 k-mesh, further k-points of its own for the field's response, spin-polarised): 34 min on 32 vCPUs (Intel Xeon).", "Together these used 26 vCPU-hours."]}}